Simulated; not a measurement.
{"formula": "Hf2MoFe5B2", "space_group": "P4/mbm", "property": "relaxed structure and formation energy", "method": {"name": "r²SCAN", "program": "dft", "known_error": "On magnetic metals in our tests, it missed measured formation enthalpies by 0.08 eV per atom and volumes by 2% on average. Its competing phases and elements may have used any of our builds. Put on one zero, their energies agreed within 0.13 meV per atom in nine of ten, but about one magnetic run in fifty ended in another state."}, "notes": ["A learned potential took the relaxation's first steps, and DFT finished it. No distortion of lower symmetry was looked for, except any that an order of spins or orbitals brings, so the crystal may be unstable against one.", "The values with spin–orbit coupling rest on a further run, with no atom moved and the spins started along c. All the others leave it out.", "The hull is built from a list of measured and predicted phases of these elements, in the same method. Most of those were relaxed by a learned potential and then loosely by DFT, which in a few left the potential's cell as it was.", "In our tests the cohesive energies of 22 transition metals missed by 0.4 eV per atom on average, and a compound carries its elements' errors in proportion.", "The states at the Fermi level are averaged over about 0.1 eV.", "A label such as Fe1 counts that element's sites, in the structure's order.", "Our list of phases has no other structure of this formula, so none was compared.", "r²SCAN puts the magnetic metals Cr, Fe and Co too low in energy beside many of their compounds, so one that has been made can seem unstable, most of all where that element is among its competing phases. In our tests, the formation energies of CoSb, Co₂P, Zr₂Co, HfCo₂, FeGe, FeSi and Cr₃Si lay about 0.1 to 0.2 eV per atom above measured ones, but those of Pt's alloys with Cr or Fe (CrPt₃, FePt, FePt₃ and Fe₃Pt) lay about as far below."], "caution": "Some of these results are doubtful; see the notes after them.", "structure": {"cell": {"a": 8.804, "c": 2.986}, "sites": [["Hf", "4g", 0.1749, 0.6749, 0], ["Mo", "2a", 0, 0, 0], ["Fe", "2c", 0, 0.5, 0.5], ["Fe", "8j", 0.068, 0.219, 0.5], ["B", "4g", 0.3813, 0.8813, 0]], "relaxed_in": "r²SCAN", "before_relaxation": {"source": "a calculated one from the Alexandria database", "space_group": "P4/mbm", "cell": {"a": 8.832, "c": 2.99}, "sites": [["Hf", "4g", 0.175, 0.675, 0], ["Mo", "2a", 0, 0, 0], ["Fe", "2c", 0, 0.5, 0.5], ["Fe", "8j", 0.0688, 0.2196, 0.5], ["B", "4g", 0.381, 0.881, 0]]}}, "values": {"formation_energy_eV_per_atom": -0.218, "energy_above_hull_meV_per_atom": 186, "cohesive_energy_eV_per_atom": 5.62, "band_gap_eV": 0.0, "states_at_fermi_level_per_eV_per_atom": 0.3, "unenhanced_sommerfeld_coefficient_mJ_per_K2_per_mol_of_atoms": 0.7, "density_g_per_cm3": 10.82, "volume_Å3_per_atom": 11.57, "magnetic_order": "antiferromagnetic", "kind_of_order_is_decided_in_this_method": false, "net_moment_μB_per_formula_unit": 0.0, "formation_energy_with_spin_orbit_eV_per_atom": -0.222, "band_gap_with_spin_orbit_eV": 0.0, "states_at_fermi_level_with_spin_orbit_per_eV_per_atom": 0.3, "dimensions_of_bonding": 3, "is_polar": false, "nearest_neighbours_Å": {"Fe–B": 2.1, "Mo–Fe": 2.51, "Hf–B": 2.57}, "neighbours": {"Hf": "3 B (1 at 2.57 and 2 at 2.63 Å), 10 Fe (2 at 2.64, 4 at 2.74 and 4 at 2.77 Å), 2 Hf at 2.99 Å and 2 Mo at 3.25 Å", "Mo": "8 Fe at 2.51 Å, 2 Mo at 2.99 Å and 4 Hf at 3.25 Å", "Fe1": "4 B at 2.10 Å, 4 Fe at 2.55 Å and 4 Hf at 2.64 Å", "Fe2": "2 B at 2.11 Å (90° apart), 2 Mo at 2.51 Å, 4 Fe (1 at 2.55, 1 at 2.65 and 2 at 2.85 Å) and 4 Hf (2 at 2.74 and 2 at 2.77 Å)", "B": "6 Fe (2 at 2.10 and 4 at 2.11 Å) and 3 Hf (1 at 2.57 and 2 at 2.63 Å)"}, "lowest_mixture_of_other_formulas": [{"formula": "HfFe5", "space_group": "F-43m", "share_of_atoms": 0.6, "formation_energy_eV_per_atom": -0.133, "structure_is_by_analogy": true}, {"formula": "Hf2Mo3B4", "space_group": "Pnma", "share_of_atoms": 0.3, "formation_energy_eV_per_atom": -0.723, "structure_is_by_analogy": true}, {"formula": "HfB2", "space_group": "P6/mmm", "share_of_atoms": 0.1, "formation_energy_eV_per_atom": -1.07, "structure_is_from": "the Materials Project"}], "energy_above_that_mixture_meV_per_atom": 186}, "notes_on_the_results": {"notes": ["The formation energy is relative to hcp Hf, bcc Mo, ferromagnetic bcc Fe and α-rhombohedral B.", "The magnetic order is undecided, since the lowest states are too close to rank with confidence. DFT often gives a metal weak moments that the real one lacks, so this one's may not be real.", "It has no gap, as the valence and conduction bands overlap, by at least 0.39 eV.", "With spin–orbit coupling it has no gap, as the valence and conduction bands overlap by at least 0.39 eV. Without it there is none, as they overlap by at least 0.39 eV. The two overlaps come from different k-points, so a change in them needn't all be the coupling's."]}, "run_times": {"relaxation_and_ground_state": ["The learned potential PET-OMat, first guess at the structure, which DFT may not use (20 atoms): 13 s on 4 vCPUs (AMD EPYC).", "r²SCAN single point, 5 runs (20 atoms): from 20 s (144 k-points, light settings) to 56 s (144 k-points, spin-polarised, light settings) on 4 vCPUs (Intel Xeon), summing to 3.3 min.", "r²SCAN single point, 87 runs: from 8 s (20 atoms, 384 k-points) to 4.5 min (20 atoms, 144 k-points, spin-polarised, light settings) on 16 vCPUs, summing to 2.1 h.", "r²SCAN relaxation, 10 runs (20 atoms): from 20 s (162 k-points, spin-polarised, 5 steps) to 5.6 min (162 k-points, spin-polarised, 12 steps) on 16 vCPUs, summing to 19 min.", "r²SCAN single point, 6 runs (spin-polarised): from 27 s (20 atoms, 144 k-points, light settings) to 3.3 min (20 atoms, 40 k-points) on 16 vCPUs, summing to 12 min.", "r²SCAN single point (20 atoms, 126 k-points, spin-polarised, light settings): 2.8 min on 4 vCPUs (Intel Xeon).", "r²SCAN single point, with its SCF unconverged (20 atoms, 40 k-points, spin-polarised): 9.7 min on 4 vCPUs (Intel Xeon).", "r²SCAN single point with band energies, 3 runs (20 atoms, 352 k-points, spin-polarised): from 83 s (bands at 40 k-points) to 2.4 min (bands at 44 k-points) on 16 vCPUs, summing to 6.0 min.", "r²SCAN single point with density of states (20 atoms, 108 k-points, 864-point k-mesh for the density of states, spin-polarised): 65 s on 16 vCPUs (AMD EPYC).", "r²SCAN+SOC single point with density of states (20 atoms, 108 k-points, 864-point k-mesh for the density of states): 6.5 min on 16 vCPUs (Intel Xeon).", "r²SCAN+SOC single point with band energies (20 atoms, 108 k-points, bands at 17 k-points): 2.2 min on 16 vCPUs (AMD EPYC).", "Together these used 46 vCPU-hours."]}}